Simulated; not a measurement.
{"formula": "Sr3Pt7Al2", "space_group": "R-3m", "property": "relaxed structure and formation energy", "method": {"name": "r²SCAN", "program": "our DFT code", "known_error": "On alloys and other crystals with few anions or none in our tests, it missed measured formation enthalpies by 0.05 eV per atom and volumes by 1.5% on average. Its competing phases and elements may have used any of our builds. Put on one zero, their energies agreed within 0.13 meV per atom in nine of ten, but about one magnetic run in fifty ended in another state."}, "notes": ["A learned potential took the relaxation's first steps, and DFT finished it. No distortion of lower symmetry was looked for, except any that an order of spins or orbitals brings, so the crystal may be unstable against one.", "The values with spin–orbit coupling rest on a further run, with no atom moved. All the others leave it out. In our tests on six compounds, our DFT code and VASP differed by 0.01 eV per atom on average in the coupling's effect on the formation energy.", "The hull is built from a list of measured and predicted phases of these elements, in the same method. Most of those were relaxed by a learned potential and then loosely by DFT, which in a few left the potential's cell as it was.", "In our tests the cohesive energies of 22 transition metals missed by 0.4 eV per atom on average, and a compound carries its elements' errors in proportion.", "The states at the Fermi level are averaged over about 0.1 eV.", "A label such as Sr1 counts that element's sites, in the structure's order.", "The formation energy is relative to fcc Sr (ferromagnetic in r²SCAN, unlike the real metal; the moments lower that metal by about 8 meV per Sr atom), fcc Pt and fcc Al.", "Our list of phases has no other structure of this formula, so none was compared."], "values": {"formation_energy_eV_per_atom": -1.035, "energy_above_hull_meV_per_atom": 0, "cohesive_energy_eV_per_atom": 5.4, "band_gap_eV": 0.0, "states_at_fermi_level_per_eV_per_atom": 0.39, "unenhanced_sommerfeld_coefficient_mJ_per_K2_per_mol_of_atoms": 0.93, "density_g_per_cm3": 12.11, "volume_Å3_per_atom": 19.22, "magnetic_order": "none", "formation_energy_with_spin_orbit_eV_per_atom": -1.001, "band_gap_with_spin_orbit_eV": 0.0, "states_at_fermi_level_with_spin_orbit_per_eV_per_atom": 0.4, "dimensions_of_bonding": 3, "is_polar": false, "nearest_neighbours_Å": {"Pt–Al": 2.5, "Pt–Pt": 2.8, "Sr–Al": 3.25, "Sr–Pt": 3.26}, "neighbours": {"Sr1": "6 Al at 3.25 Å, 12 Pt at 3.40 Å and 2 Sr at 3.54 Å", "Sr2": "12 Pt (6 at 3.26, 3 at 3.32 and 3 at 3.35 Å) and 4 Sr (3 at 3.50 and 1 at 3.54 Å)", "Pt1": "6 Pt at 2.80 Å and 6 Sr at 3.32 Å [icosahedron]", "Pt2": "2 Al at 2.50 and 2.51 Å (81° apart), 5 Pt (3 at 2.80 and 2 at 2.84 Å) and 5 Sr (2 at 3.26, 1 at 3.35 and 2 at 3.40 Å)", "Al": "6 Pt (3 at 2.50 and 3 at 2.51 Å), 3 Sr at 3.25 Å and 3 Al at 3.25 Å"}, "lowest_mixture_of_other_formulas": [{"formula": "SrPt2", "space_group": "Fd-3m", "share_of_atoms": 0.5, "formation_energy_eV_per_atom": -0.946, "structure_is_from": "the Materials Project"}, {"formula": "SrPt3Al2", "space_group": "P6/mmm", "share_of_atoms": 0.5, "formation_energy_eV_per_atom": -1.106}], "energy_above_that_mixture_meV_per_atom": -8}, "structure": {"cell": {"a": 5.636, "c": 25.147}, "sites": [["Sr", "3a", 0, 0, 0], ["Sr", "6c", 0, 0, 0.1409], ["Pt", "3b", 0, 0, 0.5], ["Pt", "18h", 0.1657, 0.8343, 0.4093], ["Al", "6c", 0, 0, 0.3327]], "relaxed_in": "r²SCAN", "before_relaxation": {"source": "a guess, made by putting other elements into another crystal's structure, and relaxing or resizing it with learned potentials", "space_group": "R-3m", "cell": {"a": 5.626, "c": 25.28}, "sites": [["Sr", "3a", 0, 0, 0], ["Sr", "6c", 0, 0, 0.1415], ["Pt", "3b", 0, 0, 0.5], ["Pt", "18h", 0.1661, 0.8339, 0.4094], ["Al", "6c", 0, 0, 0.3329]]}}, "notes_on_the_results": {"notes": ["The relaxed crystal is itself among the listed phases, one built by analogy with a form of Sr₃Pt₇Zn₂.", "No lower state came from starting with parallel spins."]}, "run_times": {"relaxation_and_ground_state": ["The learned potential PET-MAD, first guess at the structure, which DFT may not use (12 atoms): 9 s on 4 vCPUs (AMD EPYC).", "Our DFT code, r²SCAN single point, 5 runs (12 atoms): from 10 s (196 k-points, light settings) to 17 s (196 k-points, spin-polarised, light settings) on 4 vCPUs (AMD EPYC), summing to 70 s.", "Our DFT code, r²SCAN relaxation, 2 runs (12 atoms): 10 s (196 k-points, 4 steps) and 13 s (392 k-points, 3 steps) on 16 vCPUs (AMD EPYC).", "Our DFT code, r²SCAN single point with band energies (12 atoms, 196 k-points, bands at 150 k-points): 13 s on 16 vCPUs (AMD EPYC).", "Our DFT code, r²SCAN single point with density of states (12 atoms, 108 k-points, 864-point k-mesh for the density of states): 12 s on 16 vCPUs (AMD EPYC).", "Our DFT code, r²SCAN+SOC single point with density of states (12 atoms, 108 k-points, 864-point k-mesh for the density of states): 23 s on 16 vCPUs (AMD EPYC).", "Together these used 24 vCPU-minutes."]}}